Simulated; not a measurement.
{"formula": "CaTi2O4", "space_group": "Pmmn", "property": "altermagnetism and spin splitting", "method": {"name": "r²SCAN+U (U = 1.4 eV on Ti)", "program": "dft", "known_error": "Its classing of a given order agreed with a second analysis for all 137 antiferromagnets in our tests, so it is as sure as the calculated order and structure."}, "notes": ["In the calculated order, spins are parallel out to 3.02 Å, and opposed in all of the Ti2–Ti2 pairs at 3.05 Å and in all of the Ti1–Ti2 pairs at 3.11 Å. An element's sites are numbered as they come in the structure. The real crystal's pattern can be another.", "The remaining notes are on the crystal's structure and ground state.", "r²SCAN+U can choose the wrong magnetic order, or give one to a crystal that really has none.", "A U can give moments to a compound with one d electron that really has none, as it does the metal SrVO₃, and VO₂, whose ions really pair."], "structure": {"origin_choice": 2, "cell": {"a": 6.039, "b": 11.077, "c": 5.236}, "sites": [["Ca", "2a", 0.25, 0.25, 0.1575], ["Ca", "2b", 0.25, 0.75, 0.4801], ["Ti", "4c", 0, 0, 0], ["Ti", "4e", 0.25, 0.0154, 0.5191], ["O", "4e", 0.25, 0.1033, 0.8403], ["O", "4e", 0.25, 0.5848, 0.181], ["O", "8g", 0.0043, 0.6053, 0.6677]], "relaxed_in": "r²SCAN+U (U = 1.4 eV on Ti)", "starting_structure": "a calculated one from the Alexandria database"}, "values": {"is_altermagnet": false, "largest_spin_moment_within_a_sphere_μB": 0.65, "best_other_order_less_best_altermagnet_meV_per_magnetic_atom": -8.8}, "ground_state": {"method": "r²SCAN+U", "program": "dft", "energy_above_hull_meV_per_atom": 55, "magnetic_order": "antiferromagnetic"}, "notes_on_the_results": {"notes": ["It isn't an altermagnet, since a translation takes one spin's atoms to the other's, which makes the two spins' bands the same at every k-point. Of the orders that were searched, the best altermagnet lies 8.8 meV per Ti higher. That compares the best order of each sort on the structure and k-points of the search's rougher runs, and so leaves out what each gains by relaxing.", "The remaining notes are on the crystal's structure and ground state.", "The crystal lies 55 meV per atom above another structure of this formula, a measured one (COD 1008153) in space group Cmcm."]}}